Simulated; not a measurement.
{"material": "amorphous Hf₀.₆Si₀.₄O₂ on monolayer WSe₂", "family": "amorphous insulators on monolayer channels", "design": {"channel": "WSe2", "host": "Hf", "guest": "Si", "share": 0.4, "nitrogen": 0}, "what": "one periodic stack of amorphous Hf₀.₆Si₀.₄O₂ and monolayer WSe₂, with two interfaces", "formula": "Hf25W12H8O88Se24Si17", "method": "A stack is periodic, with one perfect trigonal prismatic sheet of 12 formula units between the two faces of a film of the insulator. The film was melted and quenched alone by the learned potential PET-MAD, with every mass set to 25 u, and four hydrogens on each face, which extra anions balance (two H₂O in an oxide). Restraints kept it within 21 Å, the anions apart, and each hydrogen on an anion near its face. That potential, with D3's dispersion, laid the sheet on the film and set the stack's height. Then r²SCAN+rVV10 relaxed its atoms for up to about eight steps at Γ, and r²SCAN at one other k-point lined up the sheet and the film's middle by the potentials at their atoms. The insulator's edges are medians over 6 cells of the glass alone, which PET-MAD quenched and r²SCAN relaxed. They are from PBE0 with 1/ε∞ of exact exchange, in one snapshot of PET-MAD's zero-point and 300 K vibrations. The sheet is cut from the 2H crystal, as r²SCAN+rVV10 relaxes that. Its edges are the free sheet's in HSE06, each moved as spin–orbit coupling moves r²SCAN's. The code is our DFT code, but for the crystal, the spin–orbit shifts and the glass's ε∞, which are VASP's.", "check_against_measurements": {"summary": "This method failed its check, against 20 barriers for holes by photoemission on MoS₂ and WS₂ of one or more layers. A change of insulator was 1.31 eV off (root mean square), where 0.5 was allowed and predicting no change gives 1.28. The values were 1.0 eV off, and the worst, one each of TiO₂ and ZnO, 2.5 eV. Three changes of channel on silica were 0.95 eV off, against 0.57. Six conduction edges by internal photoemission were from 0.4 eV too low to 1.4 eV too high. These figures are from before hydrogen was tethered to the anions in the melt. The channel's gap, which the barrier for electrons subtracts, is unchecked, as are the density, the permittivity and the bonds.", "properties": {}}, "caveats": ["The barriers rest on the dipoles of the film's faces, which the potential and the assumed amount of hydrogen set, and the standard errors leave that out. The potential feels no long-range field, and nothing keeps a film unpolarised. So a stack's barriers are for the film's middle, between faces whose own can differ by 2 eV. An insulator that is grown on a sheet may meet it quite differently, and its screening of the sheet's gap isn't included.", "A stack has a gap if r²SCAN gives it over 0.3 eV at its one k-point. The others are averaged in, and the mean is unsound if they are the majority.", "By our own rule, a cell is partly crystallised if its cations' strongest Bragg peak is over half a perfect crystal's. Glassy ones have 0.15 to 0.4 of it, and some lie between.", "The hybrid's gaps of these glasses can miss those of real films by about 2 eV either way. Silica's is 9.9 eV against a measured 8.9 (Afanas'ev and Stesmans, 2000).", "The quick quench leaves defects in some films, such as molecules of water, or silicon with under four anions."], "this_stack": {"electron_barrier_ev": 2.061, "hole_barrier_ev": 3.545, "r2scan_gap_at_one_k_point_ev": 2.302}, "mean_of_all_stacks": {"electron_barrier_ev": 1.664, "hole_barrier_ev": 3.944, "percent_with_a_gap": 100.0}, "partly_crystallised": false, "strongest_bragg_peak_of_the_cations": 0.198, "closest_pair_across_without_hydrogen": {"atoms": "Se–O", "angstrom": 3.09}, "hydrogens_on_no_anion": 0, "oxygens_with_two_or_more_hydrogens": 0, "silicons_with_under_four_anions": 0, "quench_ps": 13.8, "structure_from_learned_potential": {"lattice_angstrom": [[11.424, 0.0, 0.0], [-5.712, 9.894, 0.0], [0.0, 0.0, 25.985]], "sites_fractional": [["W", 0.1633, 0.6618, 0.0574], ["Se", 0.8301, 0.3284, 0.9947], ["Se", 0.8293, 0.3281, 0.1219], ["W", 0.329, 0.994, 0.0572], ["Se", 0.9961, 0.6614, 0.9937], ["Se", 0.9976, 0.6627, 0.1219], ["W", 0.1624, 0.1614, 0.0567], ["Se", 0.8296, 0.8287, 0.9938], ["Se", 0.8304, 0.8292, 0.1222], ["W", 0.3299, 0.4963, 0.0572], ["Se", 0.9954, 0.1617, 0.9934], ["Se", 0.9972, 0.1618, 0.1215], ["W", 0.4967, 0.8283, 0.0575], ["Se", 0.1624, 0.4949, 0.9934], ["Se", 0.1638, 0.4958, 0.1217], ["W", 0.497, 0.3285, 0.057], ["Se", 0.1626, 0.9942, 0.993], ["Se", 0.1632, 0.996, 0.1208], ["W", 0.6633, 0.6634, 0.0582], ["Se", 0.3304, 0.3289, 0.9931], ["Se", 0.3306, 0.3287, 0.1198], ["W", 0.8294, 0.9949, 0.0578], ["Se", 0.4976, 0.6626, 0.9934], ["Se", 0.4956, 0.6619, 0.122], ["W", 0.6629, 0.1609, 0.0577], ["Se", 0.3299, 0.828, 0.9932], ["Se", 0.33, 0.8283, 0.1212], ["W", 0.8309, 0.4959, 0.0582], ["Se", 0.4962, 0.1606, 0.9936], ["Se", 0.4953, 0.1613, 0.1207], ["W", 0.996, 0.8283, 0.0576], ["Se", 0.6647, 0.4979, 0.9947], ["Se", 0.6625, 0.4947, 0.1217], ["W", 0.997, 0.3287, 0.058], ["Se", 0.6635, 0.9951, 0.9935], ["Se", 0.6627, 0.9948, 0.1218], ["Hf", 0.8732, 0.147, 0.4134], ["O", 0.5382, 0.7591, 0.3649], ["O", 0.521, 0.1325, 0.4394], ["Si", 0.8542, 0.4172, 0.4819], ["O", 0.0529, 0.1443, 0.3991], ["O", 0.3834, 0.2068, 0.3956], ["O", 0.9109, 0.626, 0.7264], ["O", 0.4236, 0.4882, 0.4011], ["Hf", 0.0556, 0.8322, 0.5985], ["Hf", 0.3405, 0.5705, 0.6121], ["O", 0.0198, 0.7148, 0.4412], ["O", 0.2533, 0.3748, 0.5567], ["Hf", 0.5528, 0.5334, 0.4667], ["Si", 0.168, 0.2318, 0.2882], ["O", 0.221, 0.6142, 0.3444], ["O", 0.3333, 0.6222, 0.5321], ["O", 0.8694, 0.9169, 0.4621], ["Si", 0.6657, 0.0362, 0.8166], ["Hf", 0.5338, 0.1634, 0.3607], ["O", 0.6295, 0.7269, 0.6146], ["Si", 0.045, 0.8249, 0.3971], ["Hf", 0.149, 0.4489, 0.5158], ["Si", 0.1126, 0.6581, 0.3264], ["O", 0.3303, 0.799, 0.4684], ["O", 0.1065, 0.2742, 0.6562], ["O", 0.7804, 0.2432, 0.621], ["O", 0.7182, 0.1691, 0.8535], ["O", 0.8137, 0.4552, 0.4274], ["O", 0.5156, 0.3442, 0.4787], ["O", 0.7656, 0.0536, 0.5515], ["O", 0.9578, 0.5442, 0.3393], ["O", 0.778, 0.9902, 0.8141], ["O", 0.1161, 0.7309, 0.5536], ["O", 0.3808, 0.4334, 0.6403], ["Hf", 0.6453, 0.9099, 0.6076], ["O", 0.3229, 0.9635, 0.6063], ["O", 0.2607, 0.1983, 0.4735], ["O", 0.2469, 0.2986, 0.2347], ["O", 0.9435, 0.8449, 0.3607], ["O", 0.1662, 0.0886, 0.3032], ["O", 0.7404, 0.3983, 0.8044], ["O", 0.052, 0.9739, 0.8287], ["Si", 0.214, 0.5445, 0.7351], ["Si", 0.4521, 0.0317, 0.252], ["O", 0.5976, 0.274, 0.6733], ["O", 0.6439, 0.4944, 0.6241], ["O", 0.6562, 0.3287, 0.8988], ["Hf", 0.6181, 0.0829, 0.4956], ["O", 0.3114, 0.9827, 0.2207], ["O", 0.6314, 0.0793, 0.7623], ["Si", 0.9424, 0.9878, 0.6808], ["Hf", 0.1735, 0.8258, 0.4893], ["O", 0.1462, 0.8064, 0.3549], ["Hf", 0.932, 0.9799, 0.3104], ["O", 0.2873, 0.2386, 0.7063], ["O", 0.859, 0.7249, 0.5971], ["Si", 0.7587, 0.3266, 0.8552], ["O", 0.5218, 0.9085, 0.8359], ["O", 0.3482, 0.8916, 0.733], ["Hf", 0.3456, 0.8277, 0.8018], ["O", 0.7833, 0.7107, 0.8132], ["O", 0.5114, 0.9315, 0.249], ["O", 0.9844, 0.3048, 0.5656], ["Si", 0.6946, 0.6391, 0.5921], ["O", 0.6934, 0.3391, 0.3435], ["O", 0.9987, 0.8862, 0.2517], ["O", 0.0324, 0.1064, 0.5593], ["O", 0.8738, 0.8584, 0.7188], ["O", 0.0702, 0.522, 0.7097], ["O", 0.7653, 0.9038, 0.2695], ["O", 0.9185, 0.4186, 0.8706], ["O", 0.7914, 0.2506, 0.4786], ["O", 0.1893, 0.3917, 0.7451], ["Hf", 0.2067, 0.227, 0.6025], ["O", 0.3215, 0.6341, 0.6902], ["O", 0.1999, 0.4066, 0.4496], ["O", 0.7856, 0.4403, 0.5323], ["O", 0.2313, 0.8693, 0.8455], ["O", 0.2517, 0.3573, 0.3291], ["O", 0.9723, 0.1809, 0.483], ["O", 0.6154, 0.0542, 0.3426], ["O", 0.4656, 0.6712, 0.2773], ["O", 0.6356, 0.5981, 0.535], ["Si", 0.8413, 0.413, 0.3708], ["O", 0.3625, 0.0637, 0.5094], ["O", 0.7957, 0.9768, 0.364], ["Hf", 0.6879, 0.1657, 0.695], ["Hf", 0.4822, 0.3657, 0.68], ["Si", 0.4076, 0.1917, 0.4595], ["O", 0.3724, 0.2087, 0.5981], ["Hf", 0.6118, 0.8964, 0.3058], ["Hf", 0.977, 0.3581, 0.6435], ["Si", 0.4046, 0.0997, 0.5712], ["O", 0.5279, 0.7185, 0.4684], ["O", 0.6986, 0.6522, 0.4238], ["Hf", 0.0568, 0.0441, 0.4797], ["O", 0.1208, 0.7493, 0.6606], ["Hf", 0.3463, 0.8442, 0.6604], ["O", 0.5645, 0.9877, 0.6577], ["Si", 0.4288, 0.7601, 0.4994], ["O", 0.9043, 0.4984, 0.6404], ["O", 0.1003, 0.9367, 0.5318], ["O", 0.8234, 0.9972, 0.6496], ["O", 0.2536, 0.6305, 0.7875], ["O", 0.0633, 0.9967, 0.6432], ["Hf", 0.7518, 0.5582, 0.7708], ["Si", 0.9244, 0.1552, 0.543], ["O", 0.4339, 0.7729, 0.6142], ["Hf", 0.3738, 0.5801, 0.345], ["Hf", 0.713, 0.3649, 0.5998], ["Hf", 0.183, 0.9188, 0.2798], ["Hf", 0.8827, 0.9036, 0.7936], ["O", 0.6868, 0.0027, 0.445], ["Hf", 0.6997, 0.8255, 0.4219], ["O", 0.5694, 0.1733, 0.5642], ["O", 0.8815, 0.2634, 0.7082], ["Hf", 0.2499, 0.2946, 0.407], ["O", 0.144, 0.9586, 0.4318], ["O", 0.8939, 0.3049, 0.3771], ["O", 0.0147, 0.49, 0.4878], ["O", 0.5285, 0.8958, 0.5333], ["O", 0.1351, 0.7219, 0.2693], ["Si", 0.1547, 0.2534, 0.7145], ["Si", 0.0012, 0.6065, 0.6847], ["O", 0.5786, 0.4874, 0.7357], ["O", 0.5656, 0.1905, 0.2435], ["O", 0.152, 0.5145, 0.6084], ["O", 0.0215, 0.1068, 0.7285], ["O", 0.0073, 0.1738, 0.2881], ["O", 0.3849, 0.0323, 0.3098], ["H", 0.6587, 0.2131, 0.243], ["H", 0.2115, 0.2462, 0.2039], ["H", 0.9322, 0.8057, 0.2346], ["H", 0.4264, 0.6549, 0.2435], ["H", 0.9575, 0.3729, 0.8885], ["H", 0.1184, 0.9455, 0.8333], ["H", 0.2343, 0.8748, 0.8824], ["H", 0.666, 0.4154, 0.9066]]}, "structure_after_r2scan": {"lattice_angstrom": [[11.424, 0.0, 0.0], [-5.712, 9.894, 0.0], [0.0, 0.0, 25.985]], "sites_fractional": [["W", 0.1593, 0.6496, 0.0565], ["Se", 0.8264, 0.3158, 0.9931], ["Se", 0.826, 0.3159, 0.121], ["W", 0.3259, 0.9827, 0.0566], ["Se", 0.9928, 0.6494, 0.992], ["Se", 0.9933, 0.6503, 0.121], ["W", 0.1588, 0.1491, 0.0555], ["Se", 0.8258, 0.8165, 0.9922], ["Se", 0.8266, 0.817, 0.121], ["W", 0.3264, 0.4837, 0.056], ["Se", 0.992, 0.1497, 0.9918], ["Se", 0.9937, 0.1494, 0.1208], ["W", 0.493, 0.8166, 0.0565], ["Se", 0.1589, 0.4829, 0.9921], ["Se", 0.1603, 0.4833, 0.1209], ["W", 0.4936, 0.3154, 0.0559], ["Se", 0.1593, 0.9819, 0.9917], ["Se", 0.1587, 0.9833, 0.1202], ["W", 0.6593, 0.6508, 0.057], ["Se", 0.3269, 0.3166, 0.9916], ["Se", 0.3271, 0.3161, 0.1188], ["W", 0.8263, 0.9834, 0.0565], ["Se", 0.4934, 0.6505, 0.9921], ["Se", 0.4919, 0.6497, 0.121], ["W", 0.659, 0.1487, 0.0565], ["Se", 0.326, 0.8162, 0.9922], ["Se", 0.3261, 0.8162, 0.1209], ["W", 0.827, 0.4835, 0.0567], ["Se", 0.4923, 0.1478, 0.992], ["Se", 0.4928, 0.1492, 0.1206], ["W", 0.9924, 0.8159, 0.0563], ["Se", 0.6606, 0.4855, 0.9932], ["Se", 0.6592, 0.4826, 0.1207], ["W", 0.9934, 0.316, 0.0568], ["Se", 0.6596, 0.9829, 0.992], ["Se", 0.6597, 0.9827, 0.121], ["Hf", 0.871, 0.1525, 0.413], ["O", 0.5412, 0.7633, 0.3653], ["O", 0.5215, 0.1358, 0.4366], ["Si", 0.8556, 0.4203, 0.4819], ["O", 0.052, 0.1483, 0.4], ["O", 0.3853, 0.2136, 0.3936], ["O", 0.9102, 0.6262, 0.7256], ["O", 0.4212, 0.4932, 0.4019], ["Hf", 0.0563, 0.8361, 0.5981], ["Hf", 0.3478, 0.5777, 0.6131], ["O", 0.0216, 0.7201, 0.443], ["O", 0.2555, 0.3786, 0.5568], ["Hf", 0.553, 0.536, 0.4661], ["Si", 0.1712, 0.2338, 0.2885], ["O", 0.2222, 0.6192, 0.3478], ["O", 0.3408, 0.6288, 0.533], ["O", 0.8714, 0.9122, 0.4647], ["Si", 0.6671, 0.0333, 0.8175], ["Hf", 0.5341, 0.169, 0.3567], ["O", 0.6271, 0.7281, 0.6133], ["Si", 0.0428, 0.8279, 0.3985], ["Hf", 0.1534, 0.4581, 0.5179], ["Si", 0.1138, 0.6615, 0.328], ["O", 0.3334, 0.8018, 0.468], ["O", 0.1096, 0.279, 0.6551], ["O", 0.7844, 0.2476, 0.6214], ["O", 0.7219, 0.1677, 0.8534], ["O", 0.8164, 0.4622, 0.428], ["O", 0.5189, 0.3473, 0.4773], ["O", 0.7666, 0.0578, 0.5525], ["O", 0.9584, 0.5494, 0.3396], ["O", 0.7735, 0.9795, 0.8171], ["O", 0.1186, 0.7354, 0.5532], ["O", 0.3846, 0.4373, 0.6401], ["Hf", 0.6465, 0.915, 0.6077], ["O", 0.3265, 0.9691, 0.606], ["O", 0.2641, 0.2004, 0.4728], ["O", 0.2542, 0.2995, 0.2358], ["O", 0.9384, 0.8481, 0.3638], ["O", 0.1672, 0.0896, 0.3041], ["O", 0.7363, 0.3891, 0.8016], ["O", 0.0501, 0.9689, 0.828], ["Si", 0.2177, 0.5489, 0.7349], ["Si", 0.4481, 0.0327, 0.2549], ["O", 0.6033, 0.2791, 0.6744], ["O", 0.6457, 0.4979, 0.6239], ["O", 0.651, 0.3228, 0.8966], ["Hf", 0.6155, 0.0857, 0.4941], ["O", 0.3119, 0.987, 0.2216], ["O", 0.6425, 0.0776, 0.7615], ["Si", 0.9423, 0.9901, 0.6821], ["Hf", 0.1784, 0.8331, 0.4895], ["O", 0.1404, 0.808, 0.3552], ["Hf", 0.933, 0.9833, 0.3113], ["O", 0.2875, 0.2402, 0.7039], ["O", 0.8594, 0.7285, 0.5964], ["Si", 0.7569, 0.3235, 0.8541], ["O", 0.5191, 0.9111, 0.8361], ["O", 0.3517, 0.8958, 0.7342], ["Hf", 0.3428, 0.8288, 0.8028], ["O", 0.7825, 0.701, 0.8141], ["O", 0.5239, 0.9491, 0.2478], ["O", 0.9858, 0.3094, 0.5648], ["Si", 0.695, 0.6418, 0.5914], ["O", 0.6963, 0.3471, 0.344], ["O", 0.9927, 0.8821, 0.2542], ["O", 0.0338, 0.1114, 0.5593], ["O", 0.8725, 0.8606, 0.7202], ["O", 0.0752, 0.5288, 0.7091], ["O", 0.7651, 0.9061, 0.2709], ["O", 0.9157, 0.4233, 0.8686], ["O", 0.7898, 0.2534, 0.4774], ["O", 0.1925, 0.3958, 0.744], ["Hf", 0.2104, 0.2314, 0.6021], ["O", 0.3259, 0.6387, 0.6903], ["O", 0.2004, 0.4056, 0.453], ["O", 0.7892, 0.4436, 0.533], ["O", 0.2239, 0.867, 0.8452], ["O", 0.2527, 0.3609, 0.3292], ["O", 0.9659, 0.1769, 0.4826], ["O", 0.6207, 0.0616, 0.3451], ["O", 0.4611, 0.6842, 0.2777], ["O", 0.6367, 0.5988, 0.5344], ["Si", 0.8428, 0.4192, 0.3714], ["O", 0.3685, 0.0659, 0.5084], ["O", 0.797, 0.9817, 0.3647], ["Hf", 0.695, 0.1714, 0.6956], ["Hf", 0.4841, 0.3674, 0.6795], ["Si", 0.4109, 0.1959, 0.4571], ["O", 0.3777, 0.2145, 0.5969], ["Hf", 0.6137, 0.903, 0.3064], ["Hf", 0.9814, 0.3634, 0.6428], ["Si", 0.4085, 0.1041, 0.5704], ["O", 0.5332, 0.7242, 0.4688], ["O", 0.6971, 0.6522, 0.4227], ["Hf", 0.0573, 0.048, 0.48], ["O", 0.123, 0.7555, 0.6605], ["Hf", 0.3515, 0.853, 0.6609], ["O", 0.5674, 0.9952, 0.6575], ["Si", 0.4331, 0.765, 0.4992], ["O", 0.9092, 0.5041, 0.6394], ["O", 0.1082, 0.946, 0.5329], ["O", 0.8232, 1.0, 0.6507], ["O", 0.2562, 0.6327, 0.7878], ["O", 0.061, 0.9965, 0.6438], ["Hf", 0.7504, 0.5517, 0.77], ["Si", 0.9246, 0.1587, 0.543], ["O", 0.4365, 0.7803, 0.6149], ["Hf", 0.3758, 0.5869, 0.3455], ["Hf", 0.716, 0.3685, 0.6002], ["Hf", 0.1798, 0.9164, 0.2793], ["Hf", 0.8773, 0.8934, 0.7955], ["O", 0.6892, 0.0046, 0.4463], ["Hf", 0.7056, 0.8297, 0.4222], ["O", 0.5732, 0.1766, 0.5642], ["O", 0.8891, 0.2715, 0.7079], ["Hf", 0.2496, 0.2984, 0.4071], ["O", 0.1452, 0.9632, 0.4317], ["O", 0.8978, 0.313, 0.3772], ["O", 0.0163, 0.4912, 0.4874], ["O", 0.5297, 0.9006, 0.5334], ["O", 0.1405, 0.7231, 0.2704], ["Si", 0.1559, 0.2568, 0.7135], ["Si", 0.0045, 0.6115, 0.6842], ["O", 0.5777, 0.4878, 0.7355], ["O", 0.5481, 0.1981, 0.2615], ["O", 0.158, 0.5193, 0.6075], ["O", 0.0233, 0.1117, 0.7278], ["O", 0.0104, 0.1768, 0.2883], ["O", 0.376, 0.0133, 0.3129], ["H", 0.6376, 0.2475, 0.2472], ["H", 0.2312, 0.2444, 0.2053], ["H", 0.9217, 0.8052, 0.2365], ["H", 0.4222, 0.6722, 0.2439], ["H", 0.9578, 0.3893, 0.8914], ["H", 0.1167, 0.9407, 0.8329], ["H", 0.2242, 0.8746, 0.8821], ["H", 0.6555, 0.4077, 0.9034]]}, "definitions": "The barrier for holes is the channel's valence edge less the insulator's, and that for electrons is the insulator's conduction edge less the channel's. By our own rule, the glass's valence edge passes over one filled level for every 20 anions, which in oxides usually puts it 0.2 to 0.7 eV under the highest, and with nitrogen can put it further. Its conduction edge passes over up to as many empty levels that are spread over fewer than ten atoms.", "run_times": ["r²SCAN and HSE06 on the channel in our DFT code, 2 runs (3 to 12 atoms): 24 to 45 s each on 16 vCPUs (AMD EPYC, Intel Xeon).", "melt, quench and vibrations of the glass with PET-MAD, 6 runs (105 atoms): 1,187 to 1,259 s each on 4 vCPUs (Intel Xeon).", "r²SCAN relaxation of the glass in our DFT code, 6 runs (105 atoms): 178 to 429 s each on 16 vCPUs (AMD EPYC, Intel Xeon).", "levels of the glass in our DFT code, once with HSE06 and twice with dielectric-dependent PBE0, 6 runs (105 atoms): 356 to 573 s each on 16 vCPUs (AMD EPYC, Intel Xeon).", "melt and quench of the film with PET-MAD, 16 runs (138 atoms): 2,014 to 2,903 s each on 4 vCPUs (AMD EPYC).", "relaxation of the sheet on the film with PET-MAD and D3, 16 runs (174 atoms): 457 to 804 s each on 4 vCPUs (AMD EPYC).", "r²SCAN+rVV10 relaxation of the stack in our DFT code, 16 runs (174 atoms): 129 to 276 s each on 16 vCPUs (AMD EPYC, Intel Xeon)."]}